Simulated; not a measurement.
{"formula": "Ca2Mg2Pd15", "space_group": "R-3m", "property": "optical response and colour of a metal", "method": {"name": "r²SCAN", "program": "dft", "known_error": "In our tests on 21 metals, its reflectance near 633 nm missed the measured one by 4 percentage points in the median, but by 19 to 28 in copper, TiN and AuAl₂, and in an earlier test by 38 in VN."}, "notes": ["The spectrum is that of independent particles, without local fields or spin–orbit coupling. The free electrons' damping isn't calculated, but taken as 0.1 eV. The transitions between bands are smeared by 0.1 eV, and their lifetimes, which would smooth peaks and dips, are left out.", "A reflectance is a flat surface's at normal incidence, and the colour is that of its mirror reflection in daylight. They and ε are means over polarisations. The film is free-standing and has that mean ε, and the sunlight is AM1.5G. The sphere is far smaller than the wavelength, and a value for a range is a mean over photon energy.", "The lowest plasmon is taken as the first energy at which ε₁ rises through zero with an ε₂ under 2, or under 5 if that zero is sharp. The strongest peak of energy loss can lie far higher."], "structure": {"cell": {"a": 9.068, "c": 13.693}, "sites": [["Ca", "6c", 0, 0, 0.3518], ["Mg", "6c", 0, 0, 0.1028], ["Pd", "9d", 0.5, 0, 0.5], ["Pd", "18f", 0.3025, 0, 0], ["Pd", "18h", 0.1661, 0.8339, 0.4877]], "relaxed_in": "r²SCAN", "starting_structure": "a calculated one from the Alexandria database"}, "values": {"unscreened_plasma_energy_of_free_electrons_eV": 3.39, "least_unscreened_plasma_energy_over_polarisations_eV": 3.33, "polarisation_of_plasmon_and_onset": "none, as they are those of the mean ε", "lowest_plasmon_eV": 7.82, "interband_onset_eV": null, "reflectance_percent": {"450 nm": 51, "550 nm": 58, "633 nm": 62, "650 nm": 62}, "permittivity_at_633_nm": {"ε1": -7.9, "ε2": 16}, "interband_ε2": {"0.5 eV": 94, "0.75 eV": 59, "1 eV": 40, "1.25 eV": 28, "1.5 eV": 22, "2 eV": 16, "3 eV": 11, "5 eV": 4.6}, "plasmonic_quality_−ε1/ε2_at_633_nm": 0.48, "colour_CIELAB": {"L*": 81, "a*": 1, "b*": 6, "C*": 6}, "sunlight_absorbed_by_an_opaque_piece_percent": 35, "daylight_through_a_10_nm_film_percent": 30, "width_of_hyperbolic_range_eV": 0.0, "absorption_of_a_small_sphere_in_water_um2_per_um3": {"400 to 700 nm": 20, "700 to 1350 nm": 4.9}, "mean_interband_ε2_from_800_to_2500_nm": 44}, "ground_state": {"method": "r²SCAN", "program": "dft", "energy_above_hull_meV_per_atom": 69, "magnetic_order": "none"}, "notes_on_the_results": {"notes": ["The free electrons' plasma energy is 3.39 eV (3.3 across c and 3.5 along c). With the transitions between bands, the lowest plasmon lies at 7.82 eV, where the mean ε₁ rises through zero and ε₂, with the free electrons' part, is 1.9. By axis, the lowest plasmons are: none under 8 eV across c and 7.36 eV along c.", "The mean ε₂ of the transitions between bands is already over 1 at 0.3 eV, the lowest energy that is looked at, so no onset is given. A clear window, in which it stays under 1 just above the plasmon, is looked for only where the plasmon lies under 5 eV.", "At 633 nm, depending on the polarisation, it reflects 60% across c and 65% along c, a contrast of 5 points.", "The absorption of a small sphere of it in water has no strong, clear peak between 0.5 and 5 eV, but rises to 109 μm² per μm³ by 5 eV. The sphere's plasmon needs ε₁ near −3.5 and a small ε₂.", "From 7.37 eV to 8 eV, the highest that is looked at, ε₁ is negative for one polarisation and positive for another. But to count as hyperbolic it has to be larger in size than ε₂ in both, and no such range is 0.05 eV wide. Within that stretch it comes nearest at 7.76 eV, where ε is −0.27 + 2.1i across c and 0.37 + 1.7i along c."]}, "run_times": {"this_property": ["r²SCAN single point with independent-particle optics (19 atoms, 200 k-points, 338 bands, k·p interpolation between the k-points): 3.2 min on 4 vCPUs (AMD EPYC)."]}}